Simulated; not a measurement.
{"formula": "BaMgH4", "space_group": "Cmcm", "property": "effective masses", "method": {"name": "r²SCAN without spin–orbit coupling or phonons, as the bare bands' conductivity masses, averaged over each edge's carriers at 300 K", "program": "The DFT code and BoltzTraP2 26.3.1", "known_error": "In our tests against HSE06 with spin–orbit coupling, r²SCAN's mean masses were 8% off for the electrons of 12 semiconductors and 13% off for the holes of nine, which were mostly too light."}, "notes": ["A carrier's mass is the harmonic mean over directions.", "The distance to the next band is the least at one k-point, among the states within 0.1 eV of the edge.", "Coordinates of k are in the reciprocal axes of the conventional cell.", "The remaining notes are on the crystal's structure and ground state.", "The gap in r²SCAN is typically 20 to 30% too narrow, by our tests."], "structure": {"cell": {"a": 4.17, "b": 13.681, "c": 5.68}, "sites": [["Ba", "4c", 0, 0.3629, 0.25], ["Mg", "4c", 0, 0.0961, 0.25], ["H", "4a", 0, 0, 0], ["H", "4c", 0, 0.5836, 0.25], ["H", "8f", 0, 0.1891, 0.0083]], "relaxed_in": "r²SCAN", "starting_structure": "a calculated one from the Materials Project"}, "values": {"electron_mass_mₑ": 0.79, "electron_masses_by_direction_mₑ": {"along b": 0.68, "along a": 0.83, "along c": 0.92}, "electron_density_of_states_mass_mₑ": 1.3, "effective_density_of_conduction_states_at_300_K_per_cm3": 3.5e+19, "conduction_bottom_at": "near k = (0.27, 1, 0)", "distance_to_the_next_conduction_band_eV": 0.45, "hole_mass_mₑ": 0.61, "hole_masses_by_direction_mₑ": {"along c": 0.53, "along b": 0.58, "along a": 0.76}, "hole_density_of_states_mass_mₑ": 0.6, "effective_density_of_valence_states_at_300_K_per_cm3": 1.2e+19, "valence_top_at": "zone-boundary point k = (0, 1, 0)", "distance_to_the_next_valence_band_eV": 1.5}, "ground_state": {"method": "r²SCAN", "program": "dft", "energy_above_hull_meV_per_atom": 5, "magnetic_order": "none"}, "run_times": {"this_property": ["r²SCAN single point with band energies, 2 runs (12 atoms, 72 k-points): 8 s (bands at 1 k-point) and 11 s (bands at 70 k-points) on 4 vCPUs (AMD EPYC).", "r²SCAN single point with band energies, 4 runs (12 atoms, 72 k-points): from 9 s to 11 s (both of those: bands at 320 k-points) on 16 vCPUs (AMD EPYC), summing to 41 s.", "BoltzTraP2, band interpolation and Boltzmann transport (12 atoms, 3 bands, 516 irreducible k-points): 4 s on 4 vCPUs (AMD EPYC).", "Together these used 12 vCPU-minutes."]}}